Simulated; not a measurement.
{"formula": "Cs2MnZr3O8", "space_group": "R3m", "property": "refractive index and optical absorption", "method": {"name": "r²SCAN+U by independent particles, moved to HSE06's gap, without excitons, local fields, phonons or spin–orbit coupling", "program": "dft", "known_error": "We have no test on magnets, and in our tests on 54 other crystals with direct gaps over 1.2 eV, it missed the refractive index measured below the gap by 3% on average."}, "notes": ["In a magnet one shift for all transitions is crude, and those within an ion's own shell, which colour many such crystals, are missing.", "The onsets share the error of HSE06's gap. In our tests on eight chalcogenides of divalent manganese, HSE06 missed the measured gap by 0.3 eV on average, and was about 1 eV too narrow in the one oxide.", "The remaining notes are on the crystal's structure and ground state.", "In our tests on oxides of divalent Mn or Ni, the gap in r²SCAN with a U was mostly too narrow, by up to 1.8 eV.", "r²SCAN+U can choose the wrong magnetic order, or give one to a crystal that really has none."], "caution": "Some of these results are doubtful; see the notes after them.", "values": {"refractive_index_at_long_wavelengths": 1.84, "electronic_permittivity": 3.37, "refractive_index_at_589_nm": 1.87, "refractive_index_at_589_nm_by_polarisation": {"across c": 1.91, "along c": 1.78}, "birefringence_at_long_wavelengths": 0.122, "birefringence_at_589_nm": 0.133, "abbe_number": 34, "onset_of_direct_absorption_at_1_per_μm_eV": 4.24, "onset_above_band_gap_eV": 0.26, "onset_of_direct_absorption_at_10_per_μm_eV": 5.5, "direct_absorption_at_589_nm_per_μm": 0, "efficiency_of_an_ideal_solar_cell_0.5_μm_thick_by_direct_absorption_percent": 0.0}, "structure": {"cell": {"a": 6.497, "c": 21.546}, "sites": [["Cs", "3a", 0, 0, 0], ["Cs", "3a", 0, 0, 0.3542], ["Mn", "3a", 0, 0, 0.5185], ["Zr", "9b", 0.1665, 0.8335, 0.8351], ["O", "3a", 0, 0, 0.2177], ["O", "3a", 0, 0, 0.7867], ["O", "9b", 0.1586, 0.8414, 0.1219], ["O", "9b", 0.1779, 0.8221, 0.5521]], "relaxed_in": "r²SCAN+U (U = 1.7 eV on Mn)", "starting_structure": "a calculated one from the Alexandria database"}, "ground_state": {"method": "r²SCAN+U", "program": "dft", "energy_above_hull_meV_per_atom": 42, "magnetic_order": "antiferromagnetic"}, "notes_on_the_results": {"notes": ["Every transition is moved up by 0.79 eV, which makes the least direct gap 3.97 eV, as in HSE06. That is also its band gap.", "The transition across r²SCAN+U's least direct gap is weak: its Kane energy 2|p|²/m is 0.02 eV, as a mean over polarisations (0.03 across c and 0.00 along c). That is summed over the 3 transitions within about 0.03 eV of the lowest. The first transition at that point whose mean Kane energy is 1 eV or more lies 1.74 eV higher.", "Some polarisation reaches 1 per μm at 4.19 eV, and at 4.92 eV all of them do, a spread of 0.73 eV. By axis, it is first reached at 4.21 eV across c and 4.87 eV along c. In between, the strongest absorption falls back to 1.7 per μm, at 4.66 eV.", "Up to 11 eV, the mean ε₂, smoothed by 0.1 eV, has peaks of 3.4 at 6.9 eV and 4.0 at 8.9 eV.", "The order of its spins splits polarisations that the given structure makes alike, so the spread of the onsets is unsure, and the birefringence may owe something to that order."]}, "run_times": {"this_property": ["HSE06 single point with band energies (28 atoms, 15 k-points, bands at 7 k-points, spin-polarised): 4.3 min on 16 vCPUs (Intel Xeon).", "r²SCAN+U single point with independent-particle optics (28 atoms, 100 k-points, 260 bands, k·p interpolation between the k-points, spin-polarised): 6.0 min on 16 vCPUs (Intel Xeon).", "r²SCAN+U single point with independent-particle optics (28 atoms, 100 k-points, 1 k-point for the optics, 89 empty bands, spin-polarised): 2.3 min on 16 vCPUs (Intel Xeon).", "Together these used 3.4 vCPU-hours."]}}